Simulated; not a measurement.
{"formula": "Mo3Se2S4", "space_group": "P3m1", "property": "band gap", "method": {"name": "HSE06, without phonons or spin–orbit coupling, but for the values that name the coupling", "program": "dft", "known_error": "In our tests on 150 semiconductors to which it gave 1 to 4 eV, HSE06 missed the measured gap by 0.3 eV on average, and was up to about 1 eV too narrow in ionic ones."}, "structure": {"cell": {"a": 3.214, "c": 19.581}, "sites": [["Mo", "1a", 0, 0, 0], ["Mo", "1a", 0, 0, 0.3572], ["Mo", "1b", "1/3", "2/3", 0.673], ["Se", "1b", "1/3", "2/3", 0.0863], ["Se", "1b", "1/3", "2/3", 0.9137], ["S", "1a", 0, 0, 0.5942], ["S", "1a", 0, 0, 0.7518], ["S", "1b", "1/3", "2/3", 0.2785], ["S", "1b", "1/3", "2/3", 0.436]], "relaxed_in": "r²SCAN+rVV10", "starting_structure": "a calculated one from the Alexandria database"}, "values": {"band_gap_eV": 1.19, "gap_type": "direct", "valence_top_at": "H", "conduction_bottom_at": "H", "least_direct_gap_eV": 1.19, "band_gap_with_spin_orbit_eV": 1.15}, "ground_state": {"method": "r²SCAN+rVV10", "program": "dft", "energy_above_hull_meV_per_atom": 20, "band_gap_eV": 0.84, "magnetic_order": "none"}, "notes_on_the_results": {"notes": ["The conduction bands are as low at K, to within 0.01 eV.", "The gap with spin–orbit coupling is HSE06's, less the 0.04 eV that the coupling takes from the gap in r²SCAN on this structure.", "In r²SCAN the coupling makes the gap direct."]}, "run_times": {"this_property": ["HSE06 single point with band energies (9 atoms, 144 k-points, bands at 4 k-points): 63 s on 16 vCPUs (AMD EPYC).", "HSE06 single point (9 atoms, 144 k-points): 77 s on 16 vCPUs (AMD EPYC).", "r²SCAN single point, 2 runs (9 atoms): 11 s (288 k-points) and 12 s (98 k-points) on 4 vCPUs (AMD EPYC).", "r²SCAN single point with band energies (9 atoms, 200 k-points, bands at 122 k-points): 13 s on 16 vCPUs (AMD EPYC).", "r²SCAN single point with band energies, 2 runs (9 atoms, 200 k-points): 16 s (bands at 50 k-points) and 19 s (bands at 30 k-points) on 4 vCPUs (AMD EPYC).", "r²SCAN+SOC single point with band energies (9 atoms, 144 k-points, with a search for the band edges over many further k-points): 31 s on 16 vCPUs (AMD EPYC).", "Together these used 53 vCPU-minutes.", "Of these, the runs added for a study of the band edges with spin–orbit coupling (methods run: r²SCAN, r²SCAN+SOC) used 16 vCPU-minutes.", "A calculation may also rest on runs that weren't added for it."]}}